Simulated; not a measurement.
{"formula": "V3Ru3Rh2", "space_group": "Pmmm", "property": "orbital make-up of the electronic states", "method": {"name": "r²SCAN, with Löwdin's projections of the states", "program": "our DFT code", "known_error": "In our tests on 61 crystals, our DFT code and VASP agreed within 0.05 eV on a centre and 1 point on a share nine times in ten, but another choice of orbitals often changes a share by 10 to 60% of itself, and typically moves a centre by 0.1 eV, or by 0.3 for an early metal's d and 0.7 for a metal's p."}, "notes": ["Our DFT code projects the states on free atoms' orbitals, made orthogonal by Löwdin's method, and our own script averages over energy, so counts and shares are approximate.", "A shell's centre is the mean energy of the middle 80% of its filled states, over all its element's atoms, and its marks are the means around their 10% and 90% points. Its count includes its share of the bonds, so a formally empty shell has one too.", "Energies are from the Fermi level, and states are counted down to −12 eV, or −17 for V 3d. A shell may have gaps between its marks, so its centre is a mean and needn't be a level. Weight in a distant band can pull a mark far out, and the centre too.", "Densities of states are of both spins, and are converged to about 5%, except beside narrow peaks and in dips. Those at the Fermi level are averaged over about 0.1 eV, so beside a steep edge they take in its tail.", "The rest of the states lies in shells that aren't named, such as most elements' outer s, or in no orbital, as between the atoms. Most metals' empty p shells aren't projected on, so their neighbours' counts and shares take in part of that weight."], "caution": "The crystal's structure or ground state is in some doubt; see the notes after the results.", "structure": {"cell": {"a": 3.628, "b": 3.813, "c": 7.815}, "sites": [["V", "1a", 0, 0, 0], ["V", "2r", 0, 0.5, 0.2662], ["Ru", "1c", 0, 0, 0.5], ["Ru", "1f", 0.5, 0.5, 0], ["Ru", "1h", 0.5, 0.5, 0.5], ["Rh", "2s", 0.5, 0, 0.2502]], "relaxed_in": "r²SCAN", "starting_structure": "a calculated one from the Alexandria database"}, "values": {"filled_shells": {"V 3d": {"electrons_per_atom": 3.8, "centre_eV": -2.11, "lower_mark_eV": -4.7, "upper_mark_eV": -0.3}, "Ru 4d": {"electrons_per_atom": 7.3, "centre_eV": -2.9, "lower_mark_eV": -5.1, "upper_mark_eV": -0.7}, "Rh 4d": {"electrons_per_atom": 8.2, "centre_eV": -3.2, "lower_mark_eV": -5.0, "upper_mark_eV": -1.0}}, "states_at_the_fermi_level_per_eV_per_atom": 0.92, "mean_states_per_eV_per_atom_in_ranges_from_the_fermi_level": {"−1.5 to 0 eV": 1.16, "−0.3 to 0 eV": 1.03, "0 to 0.3 eV": 0.8, "0 to 1.5 eV": 1.1}, "shares_at_the_fermi_level_percent": {"V 3d": 44, "Ru 4d": 31, "Rh 4d": 15, "the rest": 10}, "states_at_the_fermi_level_per_eV_per_atom_of_its_element": {"V 3d": 1.07, "Ru 4d": 0.77, "Rh 4d": 0.56}}, "ground_state": {"method": "r²SCAN", "program": "our DFT code", "energy_above_hull_meV_per_atom": 95, "magnetic_order": "ferromagnetic", "kind_of_order_is_decided_in_this_method": false}, "notes_on_the_results": {"notes": ["Within 1.5 eV of the Fermi level the density of states, per eV and atom and averaged over about 0.1 eV, is highest (1.62) at the upper end of that range. Within 1.5 eV of the Fermi level it is lowest (0.76) at +0.25 eV.", "The remaining notes are on the crystal's structure and ground state.", "The magnetic order is undecided, since the lowest states are too close to rank with confidence. DFT often gives a metal weak moments that the real one lacks, so this one's may not be real."]}, "run_times": {"this_property": ["Our DFT code, r²SCAN single point with density of states (8 atoms, 450 k-points, 2,754-point k-mesh for the density of states, spin-polarised): 78 s on 16 vCPUs (Intel Xeon)."]}}